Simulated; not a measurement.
{"material": "amorphous SiO₂/largely crystalline HfO₂ with an oxide layer of 75% Ag and 25% Be", "family": "dipole layers between amorphous silica and largely crystalline hafnia", "design": {"dopant": "Be", "codopant": "Ag", "share": 75}, "added_cations_1e14_per_cm2": {"Ag": 5.44, "Be": 1.81}, "method": "Learned potentials made this structure. NEP89 quenched the two films, and PET-MAD relaxed them, and then, with every mass set to 25 u, melted the middle of the stack at 5000 K, held it at 3200 K for 4.5 ps, cooled it to 1400 K in 9 ps and then to 100 K, and relaxed it. r²SCAN at 500 eV (PAW, Γ point, dipole correction) then relaxed it for up to 12 steps, towards 0.12 eV/Å. Atoms tagged 0 stayed where the potentials put them, and those tagged 2 moved as one body. The undoped stacks' and crystalline oxides' values were calculated beforehand in the DFT code, with the same PAW files. A threshold shift is the vacuum step of a blank, which is the same stack with a layer of HfO₂, less this stack's.", "check_against_measurements": "This method missed its check: for six elements, differences between mean shifts were 0.32 V off, where 0.25 was allowed and predicting no change gives 0.44. That supports a large change's direction, and not its size. The other quantities are unchecked. No measured shift was compared for Ag. No measured shift was compared for Be.", "limits": "There is no silicon channel, gate metal or fixed charge, and the layer was put at the interface by hand. The potentials have no explicit long-range electrostatics. PET-MAD's energies favour large dipoles more than r²SCAN's do, so it probably exaggerates differences between layers. The slab's free faces can set its gap. The melt's height is fixed by an assumed volume for each oxide, which the added thickness mostly repeats.", "note": "This is one small glass. Its step scatters from glass to glass by 0.6 to 1.2 V, depending on the layer, so only the mean of many is a prediction. A state's shares are as the DFT code divides it among the atoms, and another division would give other shares.", "zero_of_the_shifts": "The blank only adds HfO₂ to HfO₂, which should shift nothing, yet its vacuum step lies 0.26 ± 0.05 V from that of the stack with no layer, for an unknown cause. So the zero of these shifts is unsure by about that much, and those from the blank were mostly more negative than the measured ones.", "threshold_shift_of_all_cells_V": {"mean": -0.872, "standard_error": 0.078, "cells": 122, "mean_from_the_stack_with_no_layer": -0.612}, "r2SCAN": {"vacuum_step_hafnia_less_silica_eV": 0.537, "slab_gap_eV": 1.512, "highest_filled_state_shares": {"Si": 0.02, "O": 0.33, "Hf": 0.01, "Ag": 0.64, "Be": 0.0}, "lowest_empty_state_shares": {"Si": 0.04, "O": 0.34, "Hf": 0.01, "Ag": 0.62, "Be": 0.0}, "threshold_shift_V": -1.909, "largest_force_left_eV_per_angstrom": 0.101, "dopants": {"Ag": {"effective_coordination_number": 3.18, "oxygen_bond_angstrom": 2.358, "share_of_its_oxygens_on_Si": 0.71, "share_of_its_oxygens_on_Hf": 0.76}, "Be": {"effective_coordination_number": 3.2, "oxygen_bond_angstrom": 1.585, "share_of_its_oxygens_on_Si": 0.5, "share_of_its_oxygens_on_Hf": 0.67}}, "Si_O_Si_bridges": 40, "oxygens_on_one_Si": 15, "O_O_bonds": 0}, "structure_from_the_learned_potentials": {"cell_angstrom": [10.5, 10.5, 28.0], "elements": "Si Si Si O Si O Si O O O O Si Si Si Si O O Si O Si Si O O Si O Si O O Si O O Si O Si O Si Si O Si Si Si O O O O O O O O Si O O O O Si O O O O O O O O O O O O O O O O O O Hf Hf O O O O O O O O O Hf O O O O O O O O Hf O O O Hf O Hf O O Hf O Hf Hf Hf O O O Hf O O Hf Hf O O Hf O O Hf Hf O O O Hf Hf O O Hf Hf O Hf O O O O Hf Hf O O Hf O O O O Ag Be O Be O Ag Ag O Ag Ag Ag", "tags": "1011110001110111010111011010011010000100011100000101010010010000010101112111121121112221222121112212112211222222221122221121211112112121121212211111111111111", "positions_angstrom": [[3.416, 9.991, 11.173], [4.583, 10.281, 6.203], [4.366, 7.275, 10.509], [9.948, 10.252, 12.233], [0.371, 0.363, 16.252], [8.188, 3.996, 10.205], [7.96, 3.932, 8.589], [3.571, 0.845, 5.446], [2.392, 4.998, 7.708], [0.121, 0.546, 14.583], [5.776, 6.865, 9.772], [5.664, 5.307, 15.518], [2.43, 1.911, 5.962], [9.887, 9.787, 13.776], [4.154, 2.653, 10.552], [3.49, 0.863, 10.181], [4.439, 0.126, 7.806], [1.165, 2.593, 11.092], [9.932, 1.533, 7.462], [9.33, 4.764, 11.115], [0.376, 10.177, 10.916], [4.124, 10.359, 12.518], [4.771, 2.489, 8.984], [4.357, 7.323, 13.712], [4.252, 7.047, 12.085], [3.667, 1.329, 8.608], [3.192, 6.487, 9.759], [2.744, 3.464, 5.534], [8.448, 7.494, 6.76], [5.788, 6.536, 16.597], [8.338, 9.745, 14.287], [3.612, 7.319, 6.49], [8.102, 2.523, 16.322], [7.721, 10.218, 6.022], [0.664, 5.128, 5.842], [2.115, 6.365, 8.539], [6.062, 6.389, 8.229], [0.67, 1.187, 10.302], [2.249, 4.91, 6.083], [8.604, 1.15, 8.315], [9.87, 1.815, 5.858], [2.621, 3.172, 10.478], [10.273, 8.891, 10.095], [9.22, 6.368, 10.576], [9.361, 3.34, 5.52], [0.924, 1.578, 5.393], [7.606, 2.42, 8.13], [9.434, 7.773, 8.038], [8.337, 8.736, 5.72], [9.98, 7.406, 9.526], [4.711, 6.505, 7.369], [5.135, 2.776, 11.738], [7.852, 10.403, 7.634], [9.341, 0.084, 16.734], [9.651, 4.77, 6.264], [9.295, 4.494, 7.837], [0.725, 6.444, 9.249], [6.132, 10.405, 5.677], [3.072, 6.178, 5.434], [9.012, 4.728, 12.702], [4.128, 8.732, 5.904], [7.008, 7.414, 7.454], [8.808, 6.131, 5.93], [6.715, 4.896, 8.218], [2.352, 7.602, 7.5], [0.164, 8.409, 14.084], [8.712, 0.802, 5.278], [1.875, 9.589, 11.266], [2.51, 1.845, 7.59], [8.562, 0.73, 9.878], [7.177, 4.981, 14.994], [0.173, 3.87, 10.823], [8.689, 1.774, 22.648], [2.319, 5.925, 18.959], [8.529, 10.294, 18.591], [5.018, 8.672, 19.037], [4.3, 8.92, 10.283], [8.658, 3.525, 20.694], [6.445, 3.43, 18.129], [3.829, 1.669, 17.066], [1.004, 8.76, 22.722], [6.792, 0.25, 17.474], [9.563, 4.398, 16.747], [0.206, 5.542, 19.028], [4.813, 5.263, 21.178], [8.692, 8.767, 22.658], [8.656, 0.014, 20.702], [1.325, 9.611, 16.414], [5.933, 3.516, 20.882], [3.443, 1.767, 22.66], [8.662, 7.025, 20.692], [5.688, 0.692, 14.815], [0.688, 7.019, 20.892], [4.48, 3.378, 18.016], [3.014, 8.029, 14.373], [2.452, 4.237, 17.834], [3.444, 8.758, 22.648], [7.402, 7.016, 22.274], [4.847, 1.719, 19.179], [10.069, 5.271, 21.179], [9.939, 7.339, 16.541], [7.982, 2.071, 13.849], [7.397, 3.52, 22.274], [3.41, 6.996, 20.7], [9.335, 7.023, 18.371], [4.877, 0.006, 18.076], [10.069, 8.766, 21.191], [3.403, 0.02, 20.703], [3.404, 3.507, 20.694], [3.442, 5.254, 22.654], [10.069, 1.768, 21.186], [1.002, 1.769, 22.716], [0.999, 5.269, 22.712], [7.4, 0.018, 22.282], [6.11, 6.944, 18.493], [7.622, 8.295, 18.266], [0.681, 3.518, 20.896], [2.154, 0.014, 22.291], [6.253, 8.764, 22.706], [0.682, 0.016, 20.908], [8.317, 3.518, 18.241], [1.346, 7.639, 15.805], [6.248, 5.267, 22.703], [0.295, 3.128, 14.7], [8.689, 5.275, 22.645], [0.942, 4.05, 16.377], [7.533, 0.813, 15.474], [1.121, 1.719, 16.783], [9.171, 1.742, 18.925], [2.152, 7.01, 22.285], [4.036, 10.064, 14.657], [2.643, 1.185, 14.731], [4.812, 1.768, 21.184], [2.197, 7.205, 17.619], [6.25, 1.773, 22.707], [9.953, 8.867, 19.08], [7.789, 5.667, 18.543], [4.82, 8.762, 21.181], [8.736, 3.674, 14.718], [5.928, 0.017, 20.897], [4.12, 9.595, 16.533], [2.153, 3.514, 22.283], [5.934, 7.013, 20.883], [4.553, 5.44, 19.005], [5.448, 8.472, 14.04], [1.382, 5.659, 15.401], [7.489, 1.879, 11.616], [1.194, 1.856, 14.037], [4.838, 4.031, 16.065], [2.606, 1.458, 16.255], [1.42, 2.127, 12.565], [7.858, 7.492, 15.393], [9.809, 6.574, 13.455], [4.747, 5.871, 14.282], [4.6, 2.781, 14.012], [6.556, 9.984, 12.679], [6.688, 9.936, 9.867]]}, "structure_after_r2SCAN": {"cell_angstrom": [10.5, 10.5, 28.0], "elements": "Si Si Si O Si O Si O O O O Si Si Si Si O O Si O Si Si O O Si O Si O O Si O O Si O Si O Si Si O Si Si Si O O O O O O O O Si O O O O Si O O O O O O O O O O O O O O O O O O Hf Hf O O O O O O O O O Hf O O O O O O O O Hf O O O Hf O Hf O O Hf O Hf Hf Hf O O O Hf O O Hf Hf O O Hf O O Hf Hf O O O Hf Hf O O Hf Hf O Hf O O O O Hf Hf O O Hf O O O O Ag Be O Be O Ag Ag O Ag Ag Ag", "tags": "1011110001110111010111011010011010000100011100000101010010010000010101112111121121112221222121112212112211222222221122221121211112112121121212211111111111111", "positions_angstrom": [[3.462, 10.009, 11.137], [4.583, 10.281, 6.203], [4.383, 7.312, 10.481], [10.06, 10.292, 12.198], [0.635, 0.518, 16.179], [8.201, 4.027, 10.196], [7.96, 3.932, 8.589], [3.571, 0.845, 5.446], [2.392, 4.998, 7.708], [0.358, 0.662, 14.511], [5.78, 6.861, 9.758], [5.953, 5.468, 15.435], [2.43, 1.911, 5.962], [10.115, 9.874, 13.762], [4.14, 2.73, 10.53], [3.486, 0.882, 10.169], [4.439, 0.126, 7.806], [1.188, 2.613, 10.994], [9.932, 1.533, 7.462], [9.363, 4.8, 11.075], [0.453, 10.185, 10.864], [4.163, 10.404, 12.465], [4.771, 2.489, 8.984], [4.571, 7.457, 13.647], [4.302, 7.132, 12.053], [3.667, 1.329, 8.608], [3.191, 6.518, 9.754], [2.744, 3.464, 5.534], [8.448, 7.494, 6.76], [6.092, 6.71, 16.494], [8.584, 9.826, 14.314], [3.612, 7.319, 6.49], [8.347, 2.646, 16.239], [7.721, 10.218, 6.022], [0.664, 5.128, 5.842], [2.115, 6.365, 8.539], [6.062, 6.389, 8.229], [0.704, 1.188, 10.218], [2.249, 4.91, 6.083], [8.604, 1.15, 8.315], [9.87, 1.815, 5.858], [2.605, 3.211, 10.341], [10.302, 8.917, 10.054], [9.221, 6.4, 10.548], [9.361, 3.34, 5.52], [0.924, 1.578, 5.393], [7.606, 2.42, 8.13], [9.434, 7.773, 8.038], [8.337, 8.736, 5.72], [9.991, 7.427, 9.521], [4.711, 6.505, 7.369], [5.063, 2.918, 11.737], [7.852, 10.403, 7.634], [9.615, 0.235, 16.673], [9.651, 4.77, 6.264], [9.295, 4.494, 7.837], [0.719, 6.444, 9.227], [6.132, 10.405, 5.677], [3.072, 6.178, 5.434], [9.179, 4.803, 12.675], [4.128, 8.732, 5.904], [7.008, 7.414, 7.454], [8.808, 6.131, 5.93], [6.715, 4.896, 8.218], [2.352, 7.602, 7.5], [0.438, 8.518, 14.0], [8.712, 0.802, 5.278], [1.932, 9.559, 11.182], [2.51, 1.845, 7.59], [8.582, 0.73, 9.864], [7.459, 5.122, 14.923], [0.174, 3.87, 10.729], [9.043, 1.942, 22.535], [2.631, 6.104, 18.88], [8.807, 10.437, 18.516], [5.34, 8.829, 18.936], [4.338, 8.952, 10.213], [9.013, 3.693, 20.58], [6.729, 3.619, 18.024], [4.077, 1.851, 16.982], [1.358, 8.928, 22.608], [7.037, 0.369, 17.391], [9.842, 4.532, 16.658], [0.515, 5.71, 18.919], [5.167, 5.43, 21.064], [9.046, 8.935, 22.544], [9.01, 0.182, 20.588], [1.596, 9.769, 16.325], [6.287, 3.684, 20.768], [3.797, 1.935, 22.546], [9.016, 7.192, 20.579], [5.95, 0.797, 14.675], [1.043, 7.187, 20.779], [4.76, 3.545, 17.941], [3.27, 8.165, 14.355], [2.735, 4.43, 17.73], [3.798, 8.926, 22.535], [7.757, 7.184, 22.161], [5.18, 1.89, 19.065], [10.423, 5.439, 21.066], [10.225, 7.483, 16.453], [8.257, 2.162, 13.788], [7.751, 3.688, 22.161], [3.764, 7.164, 20.586], [9.631, 7.182, 18.294], [5.116, 0.161, 18.016], [10.423, 8.934, 21.077], [3.757, 0.187, 20.59], [3.758, 3.675, 20.581], [3.796, 5.422, 22.541], [10.423, 1.936, 21.073], [1.356, 1.936, 22.603], [1.353, 5.436, 22.598], [7.754, 0.186, 22.169], [6.417, 7.102, 18.398], [7.928, 8.447, 18.156], [1.035, 3.686, 20.782], [2.508, 0.182, 22.178], [6.607, 8.932, 22.592], [1.036, 0.183, 20.795], [8.596, 3.677, 18.172], [1.617, 7.792, 15.751], [6.602, 5.435, 22.59], [0.56, 3.281, 14.606], [9.043, 5.443, 22.531], [1.225, 4.22, 16.286], [7.762, 0.922, 15.448], [1.379, 1.884, 16.686], [9.45, 1.9, 18.811], [2.506, 7.178, 22.171], [4.265, 10.23, 14.585], [2.88, 1.36, 14.642], [5.166, 1.936, 21.07], [2.52, 7.361, 17.522], [6.604, 1.941, 22.594], [10.26, 9.035, 18.969], [8.088, 5.832, 18.473], [5.174, 8.93, 21.068], [8.993, 3.79, 14.668], [6.282, 0.185, 20.784], [4.368, 9.768, 16.455], [2.507, 3.682, 22.169], [6.289, 7.18, 20.77], [4.866, 5.606, 18.89], [5.67, 8.62, 13.871], [1.63, 5.813, 15.262], [8.095, 1.754, 11.713], [1.411, 1.986, 13.961], [5.107, 4.207, 15.986], [2.861, 1.635, 16.165], [1.491, 2.14, 12.452], [8.098, 7.67, 15.338], [10.11, 6.587, 13.512], [5.046, 6.027, 14.194], [4.827, 2.988, 14.0], [6.811, 10.06, 12.619], [6.606, 10.013, 9.877]]}, "run_times": ["melt and quench of 2 cells with the learned potential PET-MAD, 64 runs (157 atoms): 2,013 to 5,368 s each on 4 vCPUs (AMD EPYC, Intel Xeon).", "r²SCAN relaxation, 124 runs (157 atoms): 107 to 749 s each on 16 vCPUs (AMD EPYC, Intel Xeon).", "HSE06 single point, 4 runs (157 atoms): 592 to 692 s each on 16 vCPUs (AMD EPYC)."]}